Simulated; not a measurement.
{"series": "Permittivity and gap: perovskite AScO₃, as a (001) film at 0% biaxial strain", "what_changes": "A", "about": "These values are gathered from the members' own records, and the series may have further members that aren't given here. A pair of members is compared in the methods that have both. The methods disagree on it if two put it in opposite orders, each by more than any stated margin, and it's otherwise too close to tell if one is within that margin. Signs are counted likewise. A percentage is null where the mean size is within the margin. Agreement between methods doesn't show that they're right.", "quantities": [{"quantity": "1000 over the static permittivity normal to the film", "methods_and_checks": ["DFT in VASP at 0 K, in small ordered cells, from structures that the learned potential PET-MAD proposed. Each functional has its own relaxations. A ferroelectric cell's permittivity is that of one frozen domain. So a dopant or strain that makes it more polar can lower it here, and yet raise it at room temperature, by bringing the Curie point nearer. No such permittivity has a check against measurements. Of the checks against measurements that bear on such cells, r²SCAN+rVV10 passed 2 and missed 1, as the members' records say."], "members": [{"member": "Gd", "note": "Its own record lists a doubt.", "r²SCAN+rVV10": 42.9, "PBEsol": 41.0, "LDA": 43.3}, {"member": "La", "r²SCAN+rVV10": 33.7, "PBEsol": 32.2, "LDA": 34.0}], "agreement": {"margin": 0.5, "all methods": {"on_each_member's_sign": {"agree": 2, "disagree": 0}, "on_each_pair's_order": {"agree": 1, "disagree": 0}}, "PBEsol against r²SCAN+rVV10": {"on_each_member's_sign": {"agree": 2, "disagree": 0}, "on_each_pair's_order": {"agree": 1, "disagree": 0}, "mean_difference": -1.7, "mean_absolute_difference_as_percent_of_the_mean_size": 4.4, "mean_absolute_difference_in_changes_between_members_as_percent_of_their_mean_size": 4.3}, "LDA against r²SCAN+rVV10": {"on_each_member's_sign": {"agree": 2, "disagree": 0}, "on_each_pair's_order": {"agree": 1, "disagree": 0}, "mean_difference": 0.35, "mean_absolute_difference_as_percent_of_the_mean_size": 0.9, "mean_absolute_difference_in_changes_between_members_as_percent_of_their_mean_size": 1.1}}}, {"quantity": "1000 over the mean static permittivity", "methods_and_checks": ["DFT in VASP at 0 K, in small ordered cells, from structures that the learned potential PET-MAD proposed. Each functional has its own relaxations. A ferroelectric cell's permittivity is that of one frozen domain. So a dopant or strain that makes it more polar can lower it here, and yet raise it at room temperature, by bringing the Curie point nearer. No such permittivity has a check against measurements. Of the checks against measurements that bear on such cells, r²SCAN+rVV10 passed 2 and missed 1, as the members' records say."], "members": [{"member": "Gd", "note": "Its own record lists a doubt.", "r²SCAN+rVV10": 40.9, "PBEsol": 39.0, "LDA": 41.8}, {"member": "La", "r²SCAN+rVV10": 33.6, "PBEsol": 31.6, "LDA": 33.4}], "agreement": {"margin": 0.5, "all methods": {"on_each_member's_sign": {"agree": 2, "disagree": 0}, "on_each_pair's_order": {"agree": 1, "disagree": 0}}, "PBEsol against r²SCAN+rVV10": {"on_each_member's_sign": {"agree": 2, "disagree": 0}, "on_each_pair's_order": {"agree": 1, "disagree": 0}, "mean_difference": -1.95, "mean_absolute_difference_as_percent_of_the_mean_size": 5.2, "mean_absolute_difference_in_changes_between_members_as_percent_of_their_mean_size": 1.4}, "LDA against r²SCAN+rVV10": {"on_each_member's_sign": {"agree": 2, "disagree": 0}, "on_each_pair's_order": {"agree": 1, "disagree": 0}, "mean_difference": 0.35, "mean_absolute_difference_as_percent_of_the_mean_size": 1.5, "mean_absolute_difference_in_changes_between_members_as_percent_of_their_mean_size": 15.1}}}, {"quantity": "the permittivity between fields of ±1 MV/cm normal to the film", "methods_and_checks": ["DFT in VASP at 0 K, in small ordered cells, from structures that the learned potential PET-MAD proposed. Each functional has its own relaxations. For such cells it has no check against measurements."], "members": [{"member": "Gd", "note": "Its own record lists a doubt.", "r²SCAN+rVV10": 23.3, "PBEsol": 24.4, "LDA": 23.0}, {"member": "La", "r²SCAN+rVV10": 29.5, "PBEsol": 31.2, "LDA": 29.5}], "agreement": {"margin": 0.9, "all methods": {"on_each_member's_sign": {"agree": 2, "disagree": 0}, "on_each_pair's_order": {"agree": 1, "disagree": 0}}, "PBEsol against r²SCAN+rVV10": {"on_each_member's_sign": {"agree": 2, "disagree": 0}, "on_each_pair's_order": {"agree": 1, "disagree": 0}, "mean_difference": 1.4, "mean_absolute_difference_as_percent_of_the_mean_size": 5.3, "mean_absolute_difference_in_changes_between_members_as_percent_of_their_mean_size": 9.7}, "LDA against r²SCAN+rVV10": {"on_each_member's_sign": {"agree": 2, "disagree": 0}, "on_each_pair's_order": {"agree": 1, "disagree": 0}, "mean_difference": -0.15, "mean_absolute_difference_as_percent_of_the_mean_size": 0.6, "mean_absolute_difference_in_changes_between_members_as_percent_of_their_mean_size": 4.8}}}, {"quantity": "the gap, in eV", "methods_and_checks": ["DFT in VASP at 0 K, in small ordered cells, from structures that the learned potential PET-MAD proposed. Each functional has its own relaxations, but for the hybrids and any G₀W₀, which are on the r²SCAN+rVV10 structures. Of the checks against measurements that bear on such cells, HSE06 passed 1 and missed none, as the members' records say."], "members": [{"member": "Gd", "note": "Its own record lists a doubt.", "r²SCAN+rVV10": 5.05, "PBEsol": 4.48, "LDA": 4.48, "HSE06": 6.33, "dielectric-dependent hybrid": 6.63}, {"member": "La", "r²SCAN+rVV10": 4.51, "PBEsol": 3.93, "LDA": 3.89, "HSE06": 5.87, "dielectric-dependent hybrid": 6.07}], "agreement": {"margin": 0.02, "all methods": {"on_each_member's_sign": {"agree": 2, "disagree": 0}, "on_each_pair's_order": {"agree": 1, "disagree": 0}}, "PBEsol against r²SCAN+rVV10": {"on_each_member's_sign": {"agree": 2, "disagree": 0}, "on_each_pair's_order": {"agree": 1, "disagree": 0}, "mean_difference": -0.575, "mean_absolute_difference_as_percent_of_the_mean_size": 12.0, "mean_absolute_difference_in_changes_between_members_as_percent_of_their_mean_size": 1.9}, "LDA against r²SCAN+rVV10": {"on_each_member's_sign": {"agree": 2, "disagree": 0}, "on_each_pair's_order": {"agree": 1, "disagree": 0}, "mean_difference": -0.595, "mean_absolute_difference_as_percent_of_the_mean_size": 12.4, "mean_absolute_difference_in_changes_between_members_as_percent_of_their_mean_size": 9.3}, "HSE06 against r²SCAN+rVV10": {"on_each_member's_sign": {"agree": 2, "disagree": 0}, "on_each_pair's_order": {"agree": 1, "disagree": 0}, "mean_difference": 1.32, "mean_absolute_difference_as_percent_of_the_mean_size": 27.6, "mean_absolute_difference_in_changes_between_members_as_percent_of_their_mean_size": 14.8}, "dielectric-dependent hybrid against r²SCAN+rVV10": {"on_each_member's_sign": {"agree": 2, "disagree": 0}, "on_each_pair's_order": {"agree": 1, "disagree": 0}, "mean_difference": 1.57, "mean_absolute_difference_as_percent_of_the_mean_size": 32.8, "mean_absolute_difference_in_changes_between_members_as_percent_of_their_mean_size": 3.7}}}]}